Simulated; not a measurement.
{"formula": "Ni6GaSi", "space_group": "P4/mmm", "property": "plasma frequency and Fermi velocity", "method": {"name": "r²SCAN", "program": "The DFT code and BoltzTraP2 26.3.1", "known_error": "In our tests on 28 metals, its plasma frequencies missed the measured ones by 13% in the median and were mostly too high, most of all in the magnets Fe and FeSn, at 1.7 and 2.6 times the measured."}, "notes": ["BoltzTraP2 interpolated the bands from 224 irreducible k-points. The sums over the Fermi surface are at 300 K, without spin–orbit coupling. The plasma frequency is Drude's, unscreened. All electrons are taken to have one mean free path λ, which isn't calculated. Correlations that make electrons heavier are left out.", "These are the figures of the magnetic order that is given, and can change much with that order."], "caution": "The crystal's structure or ground state is in some doubt; see the notes after the results.", "structure": {"cell": {"a": 3.503, "c": 7.001}, "sites": [["Ni", "1a", 0, 0, 0], ["Ni", "1b", 0, 0, 0.5], ["Ni", "4i", 0, 0.5, 0.2582], ["Ga", "1c", 0.5, 0.5, 0], ["Si", "1d", 0.5, 0.5, 0.5]], "relaxed_in": "r²SCAN", "starting_structure": "a calculated one from the Materials Project"}, "values": {"plasma_frequency_eV": 2.65, "rms_fermi_velocity_1e5_m_per_s": 2.05, "resistivity_times_mean_free_path_1e-16_ohm_m2": 17.1, "lowest_plasma_frequency_eV": 2.55, "highest_plasma_frequency_eV": 2.69, "resistivity_times_mean_free_path_along_best_axis_1e-16_ohm_m2": 16.7, "resistivity_times_mean_free_path_along_worst_axis_1e-16_ohm_m2": 18.0, "spin_polarisation_of_current_percent": -3}, "ground_state": {"method": "r²SCAN", "program": "dft", "energy_above_hull_meV_per_atom": 0, "magnetic_order": "ferromagnetic"}, "notes_on_the_results": {"notes": ["The plasma frequency is 2.69 eV in the ab plane and 2.55 along c, with a root mean square of 2.65.", "The resistivity times λ is 16.7 × 10⁻¹⁶ Ω m² in the ab plane and 18.0 along c, with a harmonic mean of 17.1.", "The mean plasma frequency is 1.85 eV for the majority spin and 1.90 eV for the minority spin, which add in squares. In these sums the two spins have 0.08 and 0.60 states per eV and atom, with root-mean-square velocities of 4.10 and 1.57 × 10⁵ m/s. With one relaxation time, the current's spin polarisation is 3%, in favour of the minority spin.", "The remaining notes are on the crystal's structure and ground state.", "DFT often gives a metal weak moments that the real one lacks, so this one's may not be real."]}, "run_times": {"this_property": ["r²SCAN single point with band energies, 3 runs (8 atoms, 980 k-points, spin-polarised): from 11 s (bands at 105 k-points) to 20 s (bands at 320 k-points) on 16 vCPUs (AMD EPYC), summing to 49 s.", "BoltzTraP2, band interpolation and Boltzmann transport, 2 runs (8 atoms, 17 bands): 6 s (105 irreducible k-points) and 8 s (224 irreducible k-points) on 4 vCPUs (AMD EPYC).", "Together these used 14 vCPU-minutes."]}}